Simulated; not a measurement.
{"formula": "TaON", "space_group": "P2_1/c", "property": "phonon spectrum", "method": {"name": "harmonic phonons by finite displacements in r²SCAN", "program": "Our DFT code for the forces and phonopy 4.13 for the interpolation, with our own scripts for the force constants and sums", "known_error": "In our tests of r²SCAN on insulators without moments, the highest optical frequency at Γ, without any longitudinal shift, was typically 1.3% from the measured one (91 crystals) and the entropy at 298 K 1.2% (62), with nine in ten within about 6 and 4%, but one soft polar mode was 30% too low."}, "notes": ["The force constants are from frozen waves at 8 distinct wavevectors, on a superlattice that is at least 9 Å across.", "The LO–TO splitting is from Born charges and ε∞ found by perturbation theory in our DFT code with r²SCAN.", "On a superlattice under 10 Å across the displacements may be off by 5% or more, since it has few of the long waves on which they rest.", "The sums over the modes are given whether or not the crystal survives to each temperature, and leave out anharmonicity and thermal expansion.", "An instability between the calculated wavevectors could be missed, as could a weak one to a uniform strain.", "The Debye temperature is that of a Debye spectrum with the same mean frequency, and can lie far from the usual one, which rests on the sound waves.", "The dispersion's lines are in the reciprocal axes of the conventional cell, and run from Γ up to the wave that doubles the primitive cell. A point with * is interpolated, which is least sure for the lowest branches, and can make a real mode imaginary. At ζ = 0 the longitudinal modes have their shift for that direction. On a superlattice under 10 Å across, a low mode with * can be off by half or more, as one was in our test of HfVGe.", "Wavevectors q are in the reciprocal axes of the conventional cell.", "The values leave out spin–orbit coupling.", "The remaining notes are on the crystal's structure and ground state.", "The gap in r²SCAN is typically 20 to 30% too narrow, by our tests."], "caution": "The crystal's structure or ground state is in some doubt; see the notes after the results.", "values": {"has_imaginary_modes": false, "highest_frequency_cm-1": 863, "optical_frequencies_at_gamma_cm-1": [130, 144, 145, 162, 175, 187, 196, 258, 260, 262, 270, 272, 375, 377, 415, 423, 426, 431, 445, 488, 502, 502, 514, 524, 549, 627, 658, 692, 740, 760, 773, 828, 845], "frequencies_at_zone_boundary_cm-1": {"q = (1/2, 0, 0)": [84, 105, 111, 127, 145, 171, 190, 192, 200, 202, 206, 225, 250, 265, 266, 367, 401, 407, 429, 436, 447, 458, 494, 504, 513, 530, 573, 622, 638, 662, 709, 728, 736, 809, 834, 863], "q = (0, 0, 1/2)": [90, 90, 105, 105, 158, 158, 195, 195, 216, 216, 226, 226, 268, 268, 341, 341, 414, 414, 439, 439, 457, 457, 483, 483, 531, 531, 605, 605, 666, 666, 724, 724, 775, 775, 819, 819], "q = (0, 1/2, 0)": [96, 96, 120, 120, 161, 161, 193, 193, 212, 212, 224, 224, 273, 273, 329, 329, 381, 381, 435, 435, 474, 474, 491, 491, 544, 544, 602, 602, 678, 678, 699, 699, 777, 777, 840, 840], "q = (1/2, 1/2, 0)": [107, 107, 128, 128, 133, 133, 195, 195, 222, 222, 231, 231, 275, 275, 332, 332, 414, 414, 431, 431, 446, 446, 520, 520, 567, 567, 600, 600, 656, 656, 676, 676, 763, 763, 839, 839], "q = (1/2, 1/2, 1/2)": [108, 108, 127, 127, 135, 135, 149, 149, 234, 234, 263, 263, 300, 300, 308, 308, 445, 445, 446, 446, 492, 492, 573, 573, 574, 574, 611, 611, 635, 635, 670, 670, 771, 771, 790, 790], "q = (0, 1/2, 1/2)": [122, 122, 136, 136, 149, 149, 183, 183, 213, 213, 216, 216, 300, 300, 316, 316, 403, 403, 467, 467, 476, 476, 500, 500, 605, 605, 623, 623, 663, 663, 698, 698, 745, 745, 810, 810], "q = (1/2, 0, 1/2)": [126, 126, 131, 131, 153, 153, 187, 187, 206, 206, 226, 226, 258, 258, 360, 360, 413, 413, 426, 426, 456, 456, 503, 503, 588, 588, 616, 616, 634, 634, 646, 646, 797, 797, 833, 833]}, "dispersion_cm-1": {"(ζ, 0, 0)": {"ζ = 0": [0, 0, 0, 130, 144, 145, 162, 175, 187, 196, 260, 262, 263, 270, 273, 377, 415, 415, 426, 431, 445, 447, 501, 502, 509, 514, 524, 627, 658, 692, 721, 740, 760, 801, 828, 845], "ζ = 1/4*": [50, 65, 109, 131, 145, 150, 163, 173, 189, 202, 241, 254, 256, 268, 269, 372, 408, 419, 428, 431, 448, 457, 477, 502, 519, 519, 550, 624, 650, 683, 718, 724, 748, 806, 830, 857], "ζ = 1/2": [84, 105, 111, 127, 145, 171, 190, 192, 200, 202, 206, 225, 250, 265, 266, 367, 401, 407, 429, 436, 447, 458, 494, 504, 513, 530, 573, 622, 638, 662, 709, 728, 736, 809, 834, 863]}, "(0, ζ, 0)": {"ζ = 0": [0, 0, 0, 130, 144, 145, 162, 175, 187, 199, 258, 260, 262, 272, 300, 375, 377, 415, 423, 426, 445, 488, 501, 502, 510, 524, 549, 626, 658, 692, 740, 740, 760, 773, 842, 845], "ζ = 1/4*": [52, 64, 113, 125, 150, 158, 161, 173, 188, 220, 248, 248, 258, 281, 308, 357, 378, 399, 429, 437, 461, 471, 489, 512, 529, 534, 550, 627, 662, 690, 716, 733, 754, 784, 841, 843], "ζ = 1/2": [96, 96, 120, 120, 161, 161, 193, 193, 212, 212, 224, 224, 273, 273, 329, 329, 381, 381, 435, 435, 474, 474, 491, 491, 544, 544, 602, 602, 678, 678, 699, 699, 777, 777, 840, 840]}, "(0, 0, ζ)": {"ζ = 0": [0, 0, 0, 130, 144, 145, 162, 175, 187, 196, 260, 262, 268, 270, 277, 377, 388, 415, 426, 431, 435, 445, 501, 502, 514, 524, 529, 627, 658, 692, 727, 740, 760, 780, 828, 845], "ζ = 1/4*": [51, 52, 108, 128, 133, 148, 160, 195, 202, 202, 246, 251, 266, 270, 309, 362, 400, 412, 428, 432, 448, 478, 490, 501, 505, 526, 537, 641, 665, 675, 730, 734, 749, 795, 811, 839], "ζ = 1/2": [90, 90, 105, 105, 158, 158, 195, 195, 216, 216, 226, 226, 268, 268, 341, 341, 414, 414, 439, 439, 457, 457, 483, 483, 531, 531, 605, 605, 666, 666, 724, 724, 775, 775, 819, 819]}}, "density_of_states": {"bin_width_cm-1": 50, "percent_of_modes": [0, 2, 12, 8, 10, 7, 4, 2, 9, 9, 7, 5, 5, 7, 4, 4, 6, 0]}, "mean_frequency_cm-1": 419, "mean_frequency_by_element_cm-1": {"Ta": 185, "O": 471, "N": 600}, "debye_temperature_of_the_mean_frequency_K": 803, "widest_gap_cm-1": 0, "zero_point_energy_meV_per_atom": 77.8, "vibrational_free_energy_meV_per_atom": {"50 K": 78, "100 K": 77, "200 K": 69, "298 K": 56, "600 K": -20, "1000 K": -174}, "vibrational_entropy_J_per_K_mol_atoms": {"50 K": 0.8, "100 K": 3.6, "200 K": 10.3, "298 K": 16.5, "600 K": 30.7, "1000 K": 42.6}, "isochoric_heat_capacity_J_per_K_mol_atoms": {"50 K": 2.1, "100 K": 6.4, "200 K": 13.3, "298 K": 17.6, "600 K": 22.5, "1000 K": 24.0}, "isochoric_specific_heat_at_298_K_J_per_g_K": 0.25, "mean_on_site_force_constant_N_per_m": {"Ta": 451, "O": 237, "N": 317}, "rms_displacement_along_one_axis_at_298_K_Å": {"Ta": 0.046, "O": 0.067, "N": 0.058}, "rms_displacement_along_one_axis_at_0_K_Å": {"Ta": 0.025, "O": 0.052, "N": 0.048}, "rms_displacement_by_axis_at_298_K_Å": {"Ta": {"a": 0.046, "b": 0.045, "c": 0.046}, "O": {"a": 0.061, "b": 0.071, "c": 0.07}, "N": {"a": 0.062, "b": 0.056, "c": 0.057}}}, "measured": ["Measured: highest zone-centre phonon 835 cm⁻¹ (powder, Raman at ambient conditions)."], "structure": {"cell": {"a": 4.971, "b": 5.035, "c": 5.186, "beta": 99.63}, "sites": [["Ta", "4e", 0.2069, 0.0453, 0.2839], ["O", "4e", 0.4378, 0.1742, 0.653], ["N", "4e", 0.0558, 0.744, 0.5211]], "relaxed_in": "r²SCAN", "starting_structure": "a measured one from the Crystallography Open Database"}, "ground_state": {"method": "r²SCAN", "program": "our DFT code", "energy_above_hull_meV_per_atom": 0, "magnetic_order": "none"}, "notes_on_the_results": {"notes": ["The optical frequencies at Γ are without the shift of the longitudinal modes, which takes none above the highest.", "The zone's boundary is listed only where a wave doubles the cell. The softest mode there has 92% of its kinetic energy on Ta, and moves the atoms mostly along c.", "The spectrum has no gap wider than 6 cm⁻¹.", "The remaining notes are on the crystal's structure and ground state.", "Only estimates put some other structures of this formula higher, so one may still be lower. They rest partly on a stored DFT result in ABINIT's r²SCAN, shifted by a fit to the scale of our DFT code's r²SCAN, and partly on a structure that a learned potential relaxed, and DFT didn't."]}, "run_times": {"this_property": ["Our DFT code, r²SCAN single point, 19 runs (12 atoms, 192 k-points): 9 to 25 s each on 4 vCPUs (AMD EPYC), summing to 6.3 min.", "Our DFT code, r²SCAN single point, 63 runs (24 atoms, 96 k-points): 10 to 50 s each on 16 vCPUs, summing to 16 min.", "Our DFT code, r²SCAN DFPT permittivity and Born charges with their ground state (12 atoms, 120 k-points, 480-point k-mesh for the field's response in a reduced basis): 1.7 min on 16 vCPUs (AMD EPYC).", "phonopy, phonon spectrum and thermal properties from given force constants (12 atoms): 4 s on 4 vCPUs (AMD EPYC).", "phonopy, phonon density of states from given force constants (12 atoms): 2 s on 4 vCPUs (AMD EPYC).", "phonopy, phonon dispersion from given force constants (12 atoms): 2 s on 4 vCPUs (AMD EPYC).", "Together these used 5.1 vCPU-hours."]}}